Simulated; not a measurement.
{"formula": "Gd3Si2O6Cl5", "space_group": "C2/m", "property": "lattice thermal conductivity", "of": {"temperature_K": 300}, "method": {"name": "harmonic phonons by finite displacements in r²SCAN", "program": "Our DFT code for the forces and phonopy 4.13 for the interpolation, with our own scripts for the force constants and sums", "known_error": "In our tests of r²SCAN, 11 of 136 crystals with a measured structure had an imaginary mode, and in 7 crystals whose lowest mode was at 20i to 73i cm⁻¹, VASP's lay within 9 cm⁻¹ of it."}, "notes": ["Wavevectors q are in the reciprocal axes of the conventional cell.", "The remaining notes are on the crystal's structure and ground state.", "The gap in r²SCAN is typically 20 to 30% too narrow, by our tests.", "r²SCAN can choose the wrong magnetic order, or give one to a crystal that really has none."], "caution": "Some of these results are doubtful; see the notes after them.", "structure": {"cell": {"a": 10.616, "b": 10.496, "c": 11.79, "beta": 103.16}, "sites": [["Gd", "4e", 0.25, 0.25, 0], ["Gd", "8j", 0.1667, 0.2484, 0.669], ["Si", "8j", 0.0361, 0.1447, 0.1429], ["O", "4g", 0, 0.1434, 0], ["O", "4i", 0.0473, 0, 0.1905], ["O", "8j", 0.0865, 0.2173, 0.8281], ["O", "8j", 0.1738, 0.2163, 0.1719], ["Cl", "4i", 0.2268, 0, 0.6678], ["Cl", "4i", 0.3142, 0, 0.0034], ["Cl", "4i", 0.3799, 0, 0.3576], ["Cl", "8j", 0.1058, 0.2159, 0.4202]], "relaxed_in": "r²SCAN", "starting_structure": "a calculated one from the Materials Project"}, "values": {"conductivity_W_per_m_K": null}, "ground_state": {"method": "r²SCAN", "program": "our DFT code", "energy_above_hull_meV_per_atom": 2, "magnetic_order": "antiferromagnetic", "kind_of_order_is_decided_in_this_method": false}, "notes_on_the_results": {"notes": ["No conductivity was calculated, since the Boltzmann equation needs every phonon to be real.", "There are imaginary modes at 6 of the 6 wavevectors that were calculated. The lowest calculated mode is 99i cm⁻¹ at q = (1, 0, 1/2). It has 50% of its kinetic energy on Gd and 48% on O. O moves furthest. So the crystal would distort at 0 K, unless zero-point motion prevents it. Heat can make such a structure stable, which harmonic phonons can't show.", "The remaining notes are on the crystal's structure and ground state.", "The magnetic order is undecided, since the lowest states are too close to rank with confidence."]}, "run_times": {"this_property": ["Our DFT code, r²SCAN single point, 235 runs (spin-polarised): from 40 s (32 atoms, 32 k-points) to 2.5 min (64 atoms, 16 k-points) on 16 vCPUs, summing to 5.8 h.", "Our DFT code, PBEsol single point, 2 runs (32 atoms, spin-polarised): 15 s (18 k-points) and 48 s (72 k-points) on 16 vCPUs (AMD EPYC).", "Our DFT code, PBEsol relaxation (32 atoms, 18 k-points, spin-polarised, 6 steps): 27 s on 16 vCPUs (AMD EPYC).", "Our DFT code, PBEsol single point with band energies, 2 runs (32 atoms, 72 k-points, spin-polarised): 52 s (bands at 21 k-points) and 74 s (bands at 84 k-points) on 16 vCPUs (AMD EPYC).", "Our DFT code, PBEsol DFPT permittivity and Born charges with their ground state (32 atoms, 30 k-points, further k-points of its own for the field's response, spin-polarised): 5.3 min on 16 vCPUs (AMD EPYC).", "phonopy, phonon spectrum and thermal properties from given force constants (32 atoms): 10 s on 4 vCPUs (AMD EPYC).", "phonopy, phonon density of states from given force constants (32 atoms): 4 s on 4 vCPUs (AMD EPYC).", "Together these used 95 vCPU-hours."]}}